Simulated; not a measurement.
{"formula": "Gd2Mo2O7", "space_group": "I4_1/a", "property": "a calculation that gave no result", "of": {"calculation": "a core-hole calculation", "settings": {"element": "O", "functional": "hse06"}}, "method": {"name": "a core-hole calculation in HSE06, for the crystal as relaxed in r²SCAN+U (U = 2.7 eV on Mo)", "program": "dft"}, "notes": ["The remaining notes are on the crystal's structure and ground state.", "The gap in r²SCAN+U may be too narrow, but a U on Mo or W can also open a gap in a crystal that is really a metal.", "r²SCAN+U can choose the wrong magnetic order, or give one to a crystal that really has none.", "With a U, an order of the d orbitals can distort a crystal far more than it really does."], "structure": {"origin_choice": 2, "cell": {"a": 7.346, "c": 10.361}, "sites": [["Gd", "8c", 0, 0, 0], ["Mo", "8d", 0, 0, 0.5], ["O", "4a", 0, 0.25, 0.125], ["O", "8e", 0, 0.25, 0.4153], ["O", "16f", 0.2086, 0.0366, 0.6328]], "relaxed_in": "r²SCAN+U (U = 2.7 eV on Mo)", "starting_structure": "a calculated one from the Materials Project"}, "ground_state": {"method": "r²SCAN+U", "program": "dft", "energy_above_hull_meV_per_atom": 0, "magnetic_order": "ferromagnetic"}, "notes_on_the_results": {"notes": ["The electrons did not reach self-consistency.", "The remaining notes are on the crystal's structure and ground state.", "The crystal's relaxation began in space group Fd-3m with 22 atoms in the primitive cell, and didn't keep that symmetry."]}, "run_times": {"this_calculation": ["HSE06 single point, with its SCF unconverged (22 atoms, 36 k-points, spin-polarised): 80 s on 16 vCPUs (AMD EPYC).", "HSE06 single point (22 atoms, 36 k-points, spin-polarised): 24 min on 16 vCPUs (AMD EPYC).", "PBEsol+U DFPT permittivity and Born charges with their ground state (22 atoms, 5×5×5 k-mesh, 6×6×6 k-mesh for the field's response in a reduced basis, spin-polarised): 6.1 min on 32 vCPUs (Intel Xeon).", "pydefect, image-charge correction: 2 s on 4 vCPUs (AMD EPYC).", "HSE06 ΔSCF core-level binding energy from a ground state and a core-hole run, with its SCF unconverged (88 atoms, 9 k-points, spin-polarised): 27 min on 32 vCPUs (Intel Xeon).", "Together these used 24 vCPU-hours."]}}